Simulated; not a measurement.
{"property": "core-level binding energies and their shifts (XPS)", "surface": "bare Al(111)", "species": "MoF6 (molybdenum hexafluoride), after a reaction on the surface. It is split into F4Mo (bonded to the surface's Al) and 2 × F (bonded to the surface's Al). Within the adsorbate 2 Mo–F bonds opened.", "structure_from": "r²SCAN+rVV10 in our DFT code relaxed it, after a search with a learned potential. That search was for the whole adsorbate and met this product on the way, so other products may lie lower, and the barrier to it wasn't calculated. In that functional it lies at -4.00 eV from the clean slab and the free adsorbate.", "series": ["Core levels of the products of the adsorption of compounds of Mo on bare Al(111), changing the ligands", "Core levels of the products of the adsorption of the compounds MF6 on bare Al(111), changing the central atom M", "Core levels of the products of the adsorption of MoF6 on the close-packed faces of bare metals, changing the metal"], "slab": "The slab was cut from the bulk crystal, with 4 atomic layers. The lowest 2 are held at the bulk's places. Here its cell has 64 Al, Mo and 6 F in all, on 1.10 nm², which makes 0.91 of the added species per nm².", "definition": "A binding energy is the energy that takes one electron out of that atom's core shell, with the other electrons relaxed and the nuclei held, as in the main line of an X-ray photoelectron spectrum (XPS). It counts from the Fermi level. For a shift from a gas, the clean face's work function is added. A shift is this line less the other, so that a positive one is a higher binding energy. Its initial-state part is the change in the depth of the shell's Kohn–Sham level without a hole, and its final-state part is the rest, which is negative where the hole is better screened. Satellites, multiplets and vibrations are left out.", "method": "Plane-wave PAW DFT in VASP 6.6.1, in r²SCAN, RPBE and PBEsol, all on that one structure, with a cutoff of 450 eV, real-space projectors, Gaussian smearing of 0.15 eV, a Γ-centred 3×3 mesh, and the Coulomb kernel cut off across the vacuum. The PAW files are Al_GW, Mo_sv and F. Each energy is the difference of two self-consistent total energies, with and without the hole (ΔSCF). The hole is spherical and has no spin, and the rest of the core is frozen. The runs have no spin. The electron goes to the Fermi level. Our own classical correction, for a charge and its mirror image with the calculated dipole, takes out the repulsion of the hole's periodic images. Charges are Bader's, from critic2, and count the hole's own. They're only a rough guide to a shift, since a hole makes its atom's basin swell, and the border between two atoms of one element moves easily. So a species' gain of Bader electrons overstates what the hole draws from the slab, most of all where its atom is bonded to the surface. A bond here is a distance within about 0.4 Å of the sum of two covalent radii.", "scale": "The calculation gives only differences, so each functional is made to match one measured line of each element, which no shift depends on: Mo 3d5/2 at 227.9 eV from the Fermi level in molybdenum (as given by the X-Ray Data Booklet); F 1s at 694.31 eV in HF gas (as given by Beach, 1985); Al 2p3/2 at 72.7 eV from the Fermi level in aluminium (as given by Preobrajenski et al., 2021).", "known_errors": "Our lab check was on faces of metals, clean and with atoms or small molecules. r²SCAN missed 19 measured shifts of the substrate's own top atoms by 0.07 eV on average, or 20% of their mean size (RPBE by 0.06 eV and PBEsol by 0.06 eV), and by 0.1 at most, and had the right sign in 15 of the 15 of 0.2 eV or more. It missed 34 binding energies by 0.20 eV on average, or 0.05% (RPBE by 0.26 eV and PBEsol by 0.27 eV), and by 0.7 at most. In a change of those from one species or surface to another it missed by 0.29 eV, or 23% of the changes' mean size. That met our own marks. It had no case like this one, with such a species on this sort of substrate, so these values' errors may be larger. A transition metal's own line in a compound is less sure: r²SCAN missed 6 measured shifts of Ti, Cr, Fe and Co between gases by 0.45 eV on average, or 18% (HSE06 by 0.30 eV). The scale of Mo is set in a metallic crystal, and carries over to other materials less well. On such scales r²SCAN's binding energies of gases were off from measurements by -0.1 to +0.1 eV for Sn, -1.2 to -0.3 eV for Ti, -1.1 to -0.3 eV for Cr, +0.3 to +0.4 eV for Fe and +0.2 to +0.9 eV for Co (at most 0.3%), and no other element was tested. A distance between such a line and another element's has that error too, and shifts between like compounds should be surer. On the molecules by which we chose the PAW files, r²SCAN's shifts differed on average from those of all-electron PySCF, whose whole core relaxes, by 0.17 eV for Mo (3%; 4 molecules; 0.04 eV in the final-state part alone), 0.03 eV for F (3%; 8 molecules; 0.01 eV in the final-state part alone) and 0.15 eV for Al (6%; 6 molecules; 0.09 eV in the final-state part alone). In tests on Al, Cu or Ru, a line moved by 0.02 eV on average and 0.07 at most with the holes twice as far apart, at the same coverage (6 holes, in PBEsol); by 0.01 eV on average and 0.02 at most with a finer k-mesh (6 holes, in PBEsol); by 0.04 eV on average and 0.14 at most with a cutoff of 600 eV and exact projectors (6 holes, in r²SCAN). At the top of a tall species the holes' distance moved one by 0.11 eV. No thicker slab of a metal was tested. No shift of a surface species from a free molecule was checked against measurements, and such a one also has the error of the face's vacuum level. The lines are for this coverage, and include the field of the species in the other cells. In three PBEsol tests outside metals, a quarter of the coverage moved a line by 0.14 to 0.37 eV, or 14 to 27% of the species' change to the vacuum level. A line also depends on its structure: bonds 0.02 Å shorter moved one molecule's Hf 4f by 0.22 eV.", "substrate": {"about": "Its own lines are of a hole in a supercell of 64 atoms of the bulk crystal, at the slab's calculated lattice. The scales' crystals have lattices of their own, so even a pure metal's line can differ a little from the one that sets its scale.", "binding_energy_eV": {"Al 2p3/2": {"r²SCAN": 72.65, "RPBE": 72.64, "PBEsol": 72.64}}, "clean_face's_work_function_eV": {"r²SCAN": 4.07, "RPBE": 3.97, "PBEsol": 4.1}, "work_function_with_the_species_in_r²SCAN_eV": 4.98}, "lines": [{"line": "Mo 3d5/2", "atom": "Mo1", "which_is": "Mo in F4Mo, bonded to 4 F, and to Al of the surface", "atoms_like_it_with_itself": 1, "bond_lengths_ang": {"F": [1.85, 2.07, 2.08, 2.1], "surface Al": [2.46]}, "height_over_the_clean_face's_outermost_heavy_atom_ang": 2.1, "binding_energy_eV": {"r²SCAN": 228.49, "RPBE": 228.41, "PBEsol": 228.4}, "shifts": [{"from": "free MoF6's Mo bonded to 6 F", "eV": {"r²SCAN": -11.12, "RPBE": -10.54, "PBEsol": -10.41}, "initial-state_part_in_r²SCAN_eV": -6.32, "final-state_part_in_r²SCAN_eV": -4.8}], "in_r²SCAN": {"bader_charge_without_and_with_the_hole_e": [0.52, 0.34], "species'_gain_of_bader_electrons_with_the_hole": 1.1, "correction_for_the_hole's_images_already_included_eV": -0.01}}, {"line": "F 1s", "atom": "F2", "which_is": "F in F4Mo, bonded to Mo, and to Al of the surface", "atoms_like_it_with_itself": 3, "bond_lengths_ang": {"Mo": [2.07], "surface Al": [1.86]}, "height_over_the_clean_face's_outermost_heavy_atom_ang": 1.9, "binding_energy_eV": {"r²SCAN": 685.12, "RPBE": 685.03, "PBEsol": 685.17}, "shifts": [{"from": "free MoF6's F bonded to Mo", "eV": {"r²SCAN": -3.95, "RPBE": -3.89, "PBEsol": -3.83}, "initial-state_part_in_r²SCAN_eV": -1.53, "final-state_part_in_r²SCAN_eV": -2.42}], "in_r²SCAN": {"bader_charge_without_and_with_the_hole_e": [-0.84, -0.1], "species'_gain_of_bader_electrons_with_the_hole": 0.58, "range_of_the_like_atoms'_initial-state_shifts_from_this_one_eV": [0.0, 0.11], "correction_for_the_hole's_images_already_included_eV": 0.0}}, {"line": "F 1s", "atom": "F3", "which_is": "F, bonded to Al of the surface", "atoms_like_it_with_itself": 2, "bond_lengths_ang": {"surface Al": [1.68]}, "height_over_the_clean_face's_outermost_heavy_atom_ang": 2.0, "binding_energy_eV": {"r²SCAN": 683.69, "RPBE": 683.66, "PBEsol": 683.78}, "shifts": [{"from": "free MoF6's F bonded to Mo", "eV": {"r²SCAN": -5.38, "RPBE": -5.26, "PBEsol": -5.22}, "initial-state_part_in_r²SCAN_eV": -3.57, "final-state_part_in_r²SCAN_eV": -1.81}], "in_r²SCAN": {"bader_charge_without_and_with_the_hole_e": [-0.88, -0.07], "species'_gain_of_bader_electrons_with_the_hole": 0.34, "correction_for_the_hole's_images_already_included_eV": -0.02}}, {"line": "F 1s", "atom": "F4", "which_is": "F in F4Mo, bonded to Mo", "atoms_like_it_with_itself": 1, "bond_lengths_ang": {"Mo": [1.85]}, "height_over_the_clean_face's_outermost_heavy_atom_ang": 2.9, "binding_energy_eV": {"r²SCAN": 683.72, "RPBE": 683.74, "PBEsol": 683.84}, "shifts": [{"from": "free MoF6's F bonded to Mo", "eV": {"r²SCAN": -5.35, "RPBE": -5.18, "PBEsol": -5.15}, "initial-state_part_in_r²SCAN_eV": -2.31, "final-state_part_in_r²SCAN_eV": -3.04}], "in_r²SCAN": {"bader_charge_without_and_with_the_hole_e": [-0.59, 0.01], "species'_gain_of_bader_electrons_with_the_hole": 0.84, "correction_for_the_hole's_images_already_included_eV": -0.02}}, {"line": "Al 2p3/2", "atom": "Al5", "which_is": "surface Al bonded to 8 Al, and to Mo of the species", "atoms_like_it_with_itself": 1, "bond_lengths_ang": {"Al": "2.72 to 2.88", "species Mo": [2.46]}, "height_over_the_clean_face's_outermost_heavy_atom_ang": -0.1, "binding_energy_eV": {"r²SCAN": 72.23, "RPBE": 72.28, "PBEsol": 72.29}, "shifts": [{"from": "the substrate's own line", "eV": {"r²SCAN": -0.43, "RPBE": -0.36, "PBEsol": -0.35}, "initial-state_part_in_r²SCAN_eV": -0.52, "final-state_part_in_r²SCAN_eV": 0.09}], "in_r²SCAN": {"bader_charge_without_and_with_the_hole_e": [0.48, -1.32], "correction_for_the_hole's_images_already_included_eV": 0.0}}, {"line": "Al 2p3/2", "atom": "Al6", "which_is": "surface Al bonded to 6 Al, and to F of the species", "atoms_like_it_with_itself": 1, "bond_lengths_ang": {"Al": [2.8, 2.83, 2.83, 2.86, 2.88, 2.89], "species F": [1.68]}, "height_over_the_clean_face's_outermost_heavy_atom_ang": 0.3, "binding_energy_eV": {"r²SCAN": 72.87, "RPBE": 72.9, "PBEsol": 72.88}, "shifts": [{"from": "the substrate's own line", "eV": {"r²SCAN": 0.22, "RPBE": 0.26, "PBEsol": 0.24}, "initial-state_part_in_r²SCAN_eV": -0.07, "final-state_part_in_r²SCAN_eV": 0.29}], "in_r²SCAN": {"bader_charge_without_and_with_the_hole_e": [0.96, -0.27], "correction_for_the_hole's_images_already_included_eV": 0.0}}, {"line": "Al 2p3/2", "atom": "Al7", "which_is": "surface Al bonded to 6 Al, and to F of the species", "atoms_like_it_with_itself": 2, "bond_lengths_ang": {"Al": [2.83, 2.83, 2.85, 2.86, 2.91, 2.92], "species F": [1.82]}, "height_over_the_clean_face's_outermost_heavy_atom_ang": 0.4, "binding_energy_eV": {"r²SCAN": 73.28, "RPBE": 73.29, "PBEsol": 73.27}, "shifts": [{"from": "the substrate's own line", "eV": {"r²SCAN": 0.63, "RPBE": 0.64, "PBEsol": 0.62}, "initial-state_part_in_r²SCAN_eV": 0.52, "final-state_part_in_r²SCAN_eV": 0.11}], "in_r²SCAN": {"bader_charge_without_and_with_the_hole_e": [0.78, -0.31], "correction_for_the_hole's_images_already_included_eV": 0.0}}, {"line": "Al 2p3/2", "atom": "Al8", "which_is": "surface Al bonded to 8 Al, and to F of the species", "atoms_like_it_with_itself": 2, "bond_lengths_ang": {"Al": "2.80 to 3.00", "species F": [1.68]}, "height_over_the_clean_face's_outermost_heavy_atom_ang": 0.3, "binding_energy_eV": {"r²SCAN": 72.86, "RPBE": 72.89, "PBEsol": 72.88}, "shifts": [{"from": "the substrate's own line", "eV": {"r²SCAN": 0.21, "RPBE": 0.25, "PBEsol": 0.23}, "initial-state_part_in_r²SCAN_eV": -0.07, "final-state_part_in_r²SCAN_eV": 0.28}], "in_r²SCAN": {"bader_charge_without_and_with_the_hole_e": [0.95, -0.29], "range_of_the_like_atoms'_initial-state_shifts_from_this_one_eV": [0.0, 0.24], "correction_for_the_hole's_images_already_included_eV": 0.0}}], "agreement_of_the_functionals": {"shifts_whose_sign_they_agree_on": 8, "shifts_whose_sign_they_disagree_on": 0, "their_mean_span": "0.17 eV, or 5% of the shifts' mean size"}, "clean_face's_top_atoms'_binding_energies_in_r²SCAN_eV": ["Al bonded to 9 Al, 0.0 Å deep: 72.58", "Al bonded to 12 Al, 2.3 Å deep: 72.63"], "structure": {"about": "In Å, with z along the outward normal. The atoms with lines are numbered, and the rest of the species and the slab's nearest atoms follow.", "cell_ang": [[11.281, 0.0, 0.0], [-5.641, 9.77, 0.0], [0.0, 0.0, 20.0]], "atoms": ["Mo1 0.00 0.00 0.00", "F2 -1.04 -1.78 -0.15", "F3 -0.87 3.51 -0.11", "F4 0.89 1.39 0.85", "Al5 0.61 1.01 -2.17", "Al6 -0.83 3.47 -1.79", "Al7 1.91 -1.47 -1.71", "Al8 3.46 1.00 -1.82", "F 3.53 0.93 -0.14", "F -1.93 0.78 0.08", "F 1.64 -1.31 0.08", "Al -2.20 0.93 -1.71", "Al -0.90 -1.61 -2.00", "Al -0.88 1.80 -4.31", "Al 2.00 1.75 -4.39", "Al 0.59 -0.68 -4.36", "Al 2.00 3.42 -2.15", "Al 0.56 5.88 -2.17", "Al 4.83 3.42 -2.13", "Al -2.26 5.89 -2.13", "Al 4.79 -1.48 -2.11", "Al 6.27 0.95 -2.13", "Al -3.64 3.38 -2.12", "Al 0.60 -3.96 -2.16", "Al 4.79 1.74 -4.38", "Al 3.35 -0.64 -4.33", "Al 0.53 4.19 -4.39", "Al -2.23 4.22 -4.38", "Al -3.65 6.69 -4.40", "Al 3.36 5.79 -2.17", "Al 7.58 -1.48 -2.16"]}, "run_times": ["the ground state of a slab in VASP, in PBEsol and then RPBE and then r²SCAN (71 atoms): 611 s on 16 vCPUs (Intel Xeon).", "a core hole of a slab in VASP, in PBEsol and then RPBE and then r²SCAN, 8 runs (71 atoms): 409 to 879 s each on 16 vCPUs (AMD EPYC, Intel Xeon)."]}